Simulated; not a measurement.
{"formula": "Sr2LaPaO6", "space_group": "P2_1/c", "property": "refractive index and optical absorption", "method": {"name": "r²SCAN with spin–orbit coupling, by independent particles, with the shift that would give HSE06's gap without the coupling, and without excitons, local fields or phonons", "program": "dft", "known_error": "In our tests it missed 15 measured gaps of compounds of Tl, Pb or Bi by 0.4 eV on average, mostly too low, and eight refractive indices were 4% too high."}, "notes": ["Each transition is smeared by 0.1 eV, which limits how well an onset is placed.", "The remaining notes are on the crystal's structure and ground state.", "Few compounds of Pa have been made, so a missing competing phase is likelier than usual.", "Where empty 5f levels set the gap, that in r²SCAN can be far narrower than a hybrid functional's, and we haven't tested it against measurement.", "With spin–orbit coupling a gap in r²SCAN is usually too narrow, so it needn't be nearer the real one than the gap without."], "values": {"refractive_index_at_long_wavelengths": 1.9, "electronic_permittivity": 3.59, "refractive_index_at_589_nm": 1.92, "refractive_index_at_589_nm_by_polarisation": {"nearly perpendicular to the ab plane": 1.91, "along b": 1.93, "at 4° from a": 1.93}, "birefringence_at_long_wavelengths": 0.023, "birefringence_at_589_nm": 0.024, "abbe_number": 45, "onset_of_direct_absorption_at_1_per_μm_eV": 5.88, "onset_above_band_gap_eV": 0.81, "onset_of_direct_absorption_at_10_per_μm_eV": 6.58, "direct_absorption_at_589_nm_per_μm": 0, "efficiency_of_an_ideal_solar_cell_0.5_μm_thick_by_direct_absorption_percent": 0.0}, "structure": {"cell": {"a": 6.068, "b": 6.265, "c": 10.615, "beta": 124.78}, "sites": [["Sr", "4e", 0.2324, 0.0484, 0.7466], ["La", "2a", 0, 0, 0], ["Pa", "2d", 0.5, 0, 0.5], ["O", "4e", 0.1524, 0.1851, 0.4432], ["O", "4e", 0.2455, 0.7136, 0.4295], ["O", "4e", 0.3825, 0.0568, 0.2647]], "relaxed_in": "r²SCAN", "starting_structure": "a calculated one from the Alexandria database"}, "ground_state": {"method": "r²SCAN", "program": "dft", "energy_above_hull_meV_per_atom": 6, "magnetic_order": "none"}, "notes_on_the_results": {"notes": ["Every transition is moved up by 1.63 eV, which without the coupling would make the least direct gap 5.56 eV, as in HSE06. The coupling narrows r²SCAN's least direct gap by 0.35 eV, to 3.58 eV, which the shift makes 5.21 eV. It narrows r²SCAN's band gap by 0.35 eV, and the same change turns the 5.42 eV in HSE06 into 5.07 eV.", "Direct absorption that is under 1 per μm, but can still matter in a thick piece, begins at the least direct gap of 5.21 eV.", "Some polarisation reaches 1 per μm at 5.40 eV, and at 5.92 eV all of them do, a spread of 0.52 eV. The first polarisation lies at 6° from a and the last at 8° from a, 14° apart. In between, the strongest absorption falls back to 0.88 per μm, at 5.80 eV.", "Up to 12 eV, the mean ε₂, smoothed by 0.1 eV, has a peak of 6.1 at 9.0 eV.", "Without the coupling, by the same functional and shift, absorption would reach 1 per μm at 6.08 eV, which is 0.66 eV above its band gap of 5.42 eV; the index at 589 nm would be 1.93; the Abbe number would be 45.0; a film's efficiency would be 0.0%.", "r²SCAN misplaces the f levels of La and Pa, so the transitions from or to them are unreliable."]}, "run_times": {"this_property": ["r²SCAN single point (20 atoms, 36 k-points): 24 s on 4 vCPUs (Intel Xeon).", "HSE06 single point with band energies (20 atoms, 18 k-points, bands at 8 k-points): 2.5 min on 16 vCPUs (AMD EPYC).", "r²SCAN+SOC single point with band energies (20 atoms, 36 k-points, with a search for the band edges over many further k-points): 18 s on 16 vCPUs (AMD EPYC).", "r²SCAN+SOC single point with independent-particle optics (20 atoms, 96 k-points, 768-point k-mesh for the optics, 272 empty bands): 77 min on 32 vCPUs (Intel Xeon).", "r²SCAN single point with independent-particle optics (20 atoms, 96 k-points, 768-point k-mesh for the optics, 216 bands): 3.3 min on 16 vCPUs (Intel Xeon).", "r²SCAN single point with independent-particle optics (20 atoms, 60 k-points, 216 bands, k·p interpolation between the k-points): 3.8 min on 4 vCPUs (Intel Xeon).", "Together these used 43 vCPU-hours."]}}